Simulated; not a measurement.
{"formula": "LiFe(PO4)(OH)", "space_group": "P-1", "property": "lattice thermal conductivity", "of": {"temperature_K": 600}, "method": {"name": "the phonons' Boltzmann equation with three-phonon, four-phonon and isotope scattering but none by spins, and wave-like tunnelling between branches, on forces from r²SCAN+U", "program": "The DFT code, phono3py 4.13 and FourPhonon 1.3, with our own scripts for the force constants", "known_error": "In our test of r²SCAN near 300 K on 7 crystals with such strongly damped phonons, it was typically a factor of 1.4 from the measured value, and mostly too low. None of those was a metal or a magnet, or held hydrogen."}, "notes": ["The conductivity is a mean over directions, for the perfect lattice as it is at 0 K, whether or not that survives to this temperature.", "The force constants were fitted to the forces in 70 randomly displaced supercells, with Born charges found by perturbation theory with PBEsol+U, on the crystal as relaxed in that, with a U of 3.5 eV on Fe.", "The forces are those of the antiferromagnetic state that was calculated, at 0 K. Heat that the spins carry is left out, and so is their scattering of phonons. That scattering would lower the lattice's part, above all where the spins are disordered. In our test at 300 K, MnF₂, MnO and MnTe, and NiO and Fe₂O₃ with a U, came out at 0.7 to 1.4 times their measured conductivities, but Cr₂O₃ at 3.4 times.", "The strongest bonds set the cubic forces' share, which says little of a loosely held atom.", "The carriers' medians are weighted by the heat that each mode carries, and that of the free path needn't be the product of the other two. These medians follow whichever modes still carry the heat, so more scattering can raise them.", "Branches are counted from the lowest at each wavevector.", "The phonons' mesh has 405 wavevectors, and a listed mode's share of the heat is that of all its equivalent wavevectors together. The modes nearest Γ also stand for the longer waves that the mesh misses, so their shares, and those of the lowest frequencies, depend on the mesh. The four-phonon rates are sampled at random, so the lifetime and share of a mode that is scattered mostly that way can be far off.", "Tunnelling between branches is in the conductivity, and is left out of the shares of the heat and of the medians.", "Hydrogen's zero-point motion is large, and its effect on the force constants is left out. In our test, r²SCAN gave LiH 1.5 times its measured conductivity, and NaH 3 times a pressed pellet's.", "An element's sites are numbered in the order in which the structure lists them.", "The heat capacity and the diffusivity too are the vibrations' alone.", "Wavevectors q are in the reciprocal axes of the conventional cell.", "The remaining notes are on the crystal's structure and ground state.", "In our tests on oxides, the gap in r²SCAN with a U missed measured ones by 0.5 eV on average, and was about as often too wide as too narrow.", "r²SCAN+U can choose the wrong magnetic order, or give one to a crystal that really has none."], "caution": "Some of these results are doubtful; see the notes after them.", "values": {"conductivity_W_per_m_K": 3.0, "conductivity_by_axis_W_per_m_K": {"a": 3.0, "b": 3.3, "c": 2.8}, "principal_conductivities_W_per_m_K": [2.7, 3.0, 3.3], "isotopically_pure_conductivity_W_per_m_K": 3.0, "conductivity_in_100_nm_grains_W_per_m_K": 2.6, "conductivity_by_axis_within_one_100_nm_grain_W_per_m_K": {"a": 2.6, "b": 2.9, "c": 2.5}, "frequency_below_which_heat_is_carried_in_100_nm_grains_cm-1": {"50%": 89, "90%": 203}, "percent_of_heat_by_the_lowest_three_branches_in_100_nm_grains": 77, "lattice_thermal_diffusivity_mm2_per_s": 0.85, "isochoric_heat_capacity_MJ_per_m3_K": 3.55, "heat_carriers": {"median_free_path_nm": 12, "median_speed_km_per_s": 3.8, "median_lifetime_ps": 3.0, "percent_of_heat_capacity_that_carries_half_the_heat": 0.61}, "frequency_below_which_heat_is_carried_cm-1": {"50%": 78, "90%": 189}, "percent_of_heat_by_frequency_cm-1": {"0 to 50": 20, "50 to 100": 45, "100 to 150": 19, "150 to 200": 7, "200 to 250": 2, "250 to 300": 1, "300 to 350": 1, "over 350": 4}, "percent_of_heat_by_branch": {"1": 29, "2": 30, "3": 22, "4": 3, "5": 2, "6": 2, "7 to 54": 12}, "modes_that_carry_the_most_heat": [{"branch": 3, "at": "q = (0, 1/9, 0)", "equivalent_wavevectors": 2, "frequency_cm-1": 60, "speed_km_per_s": 7.8, "lifetime_ps": 6.8, "percent_of_heat": 3.3}, {"branch": 2, "at": "q = (1/9, 0, 0)", "equivalent_wavevectors": 2, "frequency_cm-1": 37, "speed_km_per_s": 4.5, "lifetime_ps": 14, "percent_of_heat": 2.5}, {"branch": 1, "at": "q = (1/9, 0, 0)", "equivalent_wavevectors": 2, "frequency_cm-1": 30, "speed_km_per_s": 3.8, "lifetime_ps": 18, "percent_of_heat": 2.2}, {"branch": 1, "at": "q = (0, 1/9, 0)", "equivalent_wavevectors": 2, "frequency_cm-1": 29, "speed_km_per_s": 3.8, "lifetime_ps": 19, "percent_of_heat": 2.1}, {"branch": 3, "at": "q = (0, 0, 1/5)", "equivalent_wavevectors": 2, "frequency_cm-1": 67, "speed_km_per_s": 6.2, "lifetime_ps": 5.2, "percent_of_heat": 2.0}, {"branch": 3, "at": "q = (1/9, 0, −1/5)", "equivalent_wavevectors": 2, "frequency_cm-1": 71, "speed_km_per_s": 6.6, "lifetime_ps": 4.4, "percent_of_heat": 2.0}, {"branch": 2, "at": "q = (0, 1/9, 0)", "equivalent_wavevectors": 2, "frequency_cm-1": 34, "speed_km_per_s": 4.5, "lifetime_ps": 12, "percent_of_heat": 1.9}, {"branch": 3, "at": "q = (0, 1/9, −1/5)", "equivalent_wavevectors": 2, "frequency_cm-1": 77, "speed_km_per_s": 7.0, "lifetime_ps": 3.6, "percent_of_heat": 1.8}], "heat_capacity_weighted_anharmonic_linewidth_percent_of_frequency": 7.3, "that_linewidth_without_four_phonon_scattering_percent": 3.7, "cubic_forces_at_classical_thermal_displacements_percent_of_harmonic": 23, "four_phonon_percent_of_heat_carrying_phonons_scattering": 17, "tunnelling_percent_of_conductivity": 25}, "structure": {"cell": {"a": 5.111, "b": 5.358, "c": 7.305, "alpha": 106.32, "beta": 109.22, "gamma": 97.92}, "sites": [["Li", "2i", 0.2532, 0.6068, 0.1747], ["Fe", "1a", 0, 0, 0], ["Fe", "1b", 0, 0, 0.5], ["H", "2i", 0.3574, 0.0675, 0.3451], ["P", "2i", 0.3239, 0.6357, 0.77], ["O", "2i", 0.1131, 0.6543, 0.8815], ["O", "2i", 0.1611, 0.9537, 0.2775], ["O", "2i", 0.2665, 0.7856, 0.6164], ["O", "2i", 0.314, 0.34, 0.665], ["O", "2i", 0.3674, 0.2448, 0.0667]], "relaxed_in": "r²SCAN+U (U = 2.5 eV on Fe)", "starting_structure": "a measured one from the Crystallography Open Database"}, "ground_state": {"method": "r²SCAN+U", "program": "dft", "energy_above_hull_meV_per_atom": 0, "magnetic_order": "antiferromagnetic"}, "notes_on_the_results": {"notes": ["The direction of the lowest principal value lies 12° from the normal to a and b.", "The conductivity would be 19% higher without four-phonon scattering, and unchanged in the relaxation-time approximation.", "Our own correction for the longest sound waves, which phono3py's mesh samples poorly, gives 12% of the conductivity.", "The grains' walls are taken to scatter every phonon. The conductivity in grains includes 0.76 W/(m K) of tunnelling, which was calculated again with the walls' scattering added to the modes' widths. The values by axis within one grain include tunnelling.", "Tunnelling isn't calculated again for the mean values without four-phonon scattering and with one isotope of each element, but is held at 0.75 W/(m K).", "By the fitted force constants, the lowest optical mode at Γ is 130 cm⁻¹, with 90% of its kinetic energy on O (47% on O3 and 34% on O4); and the lowest mode of the waves that double the cell, at q = (0, 0, 1/2), is 78 cm⁻¹, moving the atoms mostly along a, with 52% of its kinetic energy on O (22% on O5 and 15% on O1), 24% on Fe (24% on Fe1) and 19% on P. A mode can be low because its atoms are heavy, so these shares needn't show which atom is held most loosely.", "At 600 K its phonons are strongly damped. Heat then also shifts their frequencies, which is left out, and can change the value by a third or more.", "A separate calculation of its harmonic spectrum, by frozen waves, found no imaginary mode at its own wavevectors."]}, "run_times": {"this_property": ["Drawing of randomly displaced supercells: 5 s on 4 vCPUs (AMD EPYC).", "r²SCAN+U single point, 74 runs (spin-polarised): from 16 s (108 atoms, 4 k-points) to 99 s (180 atoms, 2×2×2 k-mesh) on 16 vCPUs, summing to 48 min.", "PBEsol+U single point, 2 runs (36 atoms, spin-polarised): 9 s (36 k-points) and 22 s (120 k-points) on 16 vCPUs.", "PBEsol+U relaxation (36 atoms, 36 k-points, spin-polarised, 7 steps): 25 s on 16 vCPUs (AMD EPYC).", "PBEsol+U single point with band energies, 2 runs (36 atoms, 120 k-points, spin-polarised): 34 s (bands at 52 k-points) and 55 s (bands at 131 k-points) on 16 vCPUs (AMD EPYC).", "PBEsol+U DFPT permittivity and Born charges with their ground state (36 atoms, 48 k-points, further k-points of its own for the field's response, spin-polarised): 67 s on 16 vCPUs (AMD EPYC).", "phono3py and FourPhonon, phonon Boltzmann transport with three-phonon scattering and randomly sampled four-phonon processes, after a fit of force constants to given forces (18 atoms, 405 three-phonon q-points): 12 min on 16 vCPUs (Intel Xeon).", "Together these used 17 vCPU-hours."]}}